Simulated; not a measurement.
{"formula": "Li3InRh2O6", "space_group": "C2/m", "property": "refractive index and optical absorption", "method": {"name": "r²SCAN by independent particles, moved to HSE06's gap, without excitons, local fields, phonons or spin–orbit coupling", "program": "dft", "known_error": "In our tests on 54 crystals with direct gaps over 1.2 eV, it missed the refractive index measured below the gap by 3% on average, while Abbe numbers were about a quarter too high, and absorption near the edge was often only half the measured."}, "notes": ["If this gap lies between the filled and the empty d levels of Rh, excitations within that shell can absorb light far below it.", "The onsets share the error of HSE06's gap. In our tests on 13 compounds of Ru, Rh or Os without moments, to which it gave under 2.3 eV, HSE06's gap was always wider than the measured one, by 0.35 eV on average.", "Coordinates of k are in the reciprocal axes of the conventional cell.", "The remaining notes are on the crystal's structure and ground state.", "The gap of an oxide of Zn, Cd, In or tetravalent Sn in r²SCAN is often half the real one."], "structure": {"cell": {"a": 5.305, "b": 9.291, "c": 5.096, "beta": 108.84}, "sites": [["Li", "2a", 0, 0, 0], ["Li", "4g", 0, 0.3115, 0], ["In", "2d", 0, 0.5, 0.5], ["Rh", "4h", 0, 0.1662, 0.5], ["O", "4i", 0.2226, 0, 0.7327], ["O", "8j", 0.2453, 0.3267, 0.7341]], "relaxed_in": "r²SCAN", "starting_structure": "a calculated one from the Alexandria database"}, "values": {"refractive_index_at_long_wavelengths": 2.2, "electronic_permittivity": 4.84, "refractive_index_at_589_nm": 2.27, "refractive_index_at_589_nm_by_polarisation": {"perpendicular to the ab plane": 2.13, "along a": 2.32, "along b": 2.36}, "birefringence_at_long_wavelengths": 0.202, "birefringence_at_589_nm": 0.231, "abbe_number": 21, "onset_of_direct_absorption_at_1_per_μm_eV": 3.72, "onset_above_band_gap_eV": 0.1, "onset_of_direct_absorption_at_10_per_μm_eV": 4.2, "direct_absorption_at_589_nm_per_μm": 0, "efficiency_of_an_ideal_solar_cell_0.5_μm_thick_by_direct_absorption_percent": 0.5}, "ground_state": {"method": "r²SCAN", "program": "dft", "energy_above_hull_meV_per_atom": 5, "magnetic_order": "none"}, "notes_on_the_results": {"notes": ["Every transition is moved up by 1.58 eV, which makes the least direct gap 3.66 eV, as in HSE06. The band gap in HSE06 is 3.61 eV, and without phonons nothing is absorbed between the two.", "The transition across r²SCAN's least direct gap, at a point near k = (0.16, 0.97, 0.35), is weak: its Kane energy 2|p|²/m is 0.02 eV, as a mean over polarisations. No transition at that point up to 3.0 eV higher has a mean Kane energy of 1 eV.", "Some polarisation reaches 1 per μm at 3.69 eV, and at 3.80 eV all of them do, a spread of 0.12 eV. The first polarisation lies at 52° from a and the last at 24° from a, 76° apart.", "Up to 11 eV, the mean ε₂, smoothed by 0.1 eV, has peaks of 4.6 at 4.7 eV and 11 at 6.9 eV."]}, "run_times": {"this_property": ["HSE06 single point with band energies (12 atoms, 80 k-points, bands at 6 k-points): 23 s on 16 vCPUs (Intel Xeon).", "r²SCAN single point with independent-particle optics (12 atoms, 135 k-points, 86 bands, k·p interpolation between the k-points): 44 s on 4 vCPUs (Intel Xeon).", "r²SCAN single point with independent-particle optics (12 atoms, 135 k-points, 1 k-point for the optics, 27 empty bands): 15 s on 4 vCPUs (Intel Xeon).", "Together these used 10 vCPU-minutes."]}}